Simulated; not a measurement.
{"formula": "Sc3CuAl", "space_group": "Cmcm", "property": "magnetic ordering temperature, exchange couplings and magnons", "method": {"name": "r²SCAN linear response, with a classical Monte Carlo", "program": "The DFT code and UppASD 6.0.2"}, "notes": ["The spins are turned slightly, with all the electrons free to relax, and the energy is mapped on E = −Σ J e·e over pairs of unit vectors, so a positive J favours parallel spins.", "The model leaves out anisotropy, which can hold a collinear order against a small gain.", "The Curie–Weiss temperature is much rougher than an ordering temperature, and can have the wrong sign where couplings compete.", "A coupling's neighbours are the number of such pairs that an atom of its first site has, on average.", "An element's sites are numbered as they come in the structure.", "The remaining notes are on the crystal's structure and ground state.", "r²SCAN can give a metal moments that are too large, or that the real one lacks, and can choose the wrong order."], "caution": "Some of these results are doubtful; see the notes after them.", "structure": {"cell": {"a": 4.723, "b": 17.792, "c": 4.718}, "sites": [["Sc", "4c", 0, 0.061, 0.25], ["Sc", "4c", 0, 0.2493, 0.25], ["Sc", "4c", 0, 0.4361, 0.25], ["Cu", "4c", 0, 0.6583, 0.25], ["Al", "4c", 0, 0.8443, 0.25]], "relaxed_in": "r²SCAN", "starting_structure": "a calculated one from the Alexandria database"}, "values": {"curie_temperature_K": null, "mean_field_temperature_K": null, "curie_weiss_temperature_K": 395, "model_keeps_the_order": false, "magnon_bandwidth_meV": null, "mean_spins_with_what_they_induce_μB": {"Sc1": 0.76, "Sc3": 0.71}, "chief_couplings": [{"pair": "Sc1–Sc1", "distance_Å": 3.2, "neighbours": 2, "J_meV": 29.5}, {"pair": "Sc1–Sc1", "distance_Å": 4.72, "neighbours": 4, "J_meV": -8.3}, {"pair": "Sc1–Sc3", "distance_Å": 3.24, "neighbours": 2, "J_meV": 26.0}, {"pair": "Sc1–Sc3", "distance_Å": 3.34, "neighbours": 4, "J_meV": 7.4}, {"pair": "Sc1–Sc3", "distance_Å": 8.17, "neighbours": 4, "J_meV": 0.7}, {"pair": "Sc3–Sc3", "distance_Å": 3.28, "neighbours": 2, "J_meV": 23.0}, {"pair": "Sc3–Sc3", "distance_Å": 4.72, "neighbours": 4, "J_meV": -7.0}, {"pair": "Sc3–Sc3", "distance_Å": 5.75, "neighbours": 4, "J_meV": -1.6}]}, "ground_state": {"method": "r²SCAN", "program": "dft", "energy_above_hull_meV_per_atom": 74, "magnetic_order": "ferromagnetic", "kind_of_order_is_decided_in_this_method": false}, "notes_on_the_results": {"notes": ["In this calculation it is a metal.", "All of one atom's couplings add up to: Sc1 +110, Sc3 +93.6 meV. The model fades them out between 12 and 24 Å, and each sum is of the faded ones, though the chief couplings are given whole.", "Cooled in UppASD, the model ends in a spiral with a period of about 25 Å, 0.43 meV per spin below this order. That gain is 0.8% of the cooled state's energy. In that state the Sc1–Sc3 pairs at 3.34 Å that are parallel in this order have a mean cosine of +0.83, and the Sc1–Sc1 pairs at 4.72 Å that are parallel in this order have a mean cosine of +0.67.", "In a classical Monte Carlo (UppASD) the cooled state orders at 150 K, against 398 K in mean field. Since that state isn't the collinear order that was calculated, neither of its temperatures is given as a value. Couplings from small turns may not hold so far from the calculated order, so they suggest only that turning some spins would lower it. Moments this small change their size as they turn, which the model leaves out, so the temperatures may be wrong by a factor of two or more.", "The response is on a k-mesh of 540 points, with a smearing of 0.1 eV.", "A metal's distant couplings converge slowly. In our test on 142 metals of up to 16 atoms, by the force theorem, a k-mesh 1.5 times as fine, with the couplings faded out by 36 Å, changed the mean-field temperature by a median 1%. It changed those stiffnesses and magnon speeds that we would give as values by a median 3%, and one in ten by over 14%, and it reversed the order's stability against small turns in 9 of the metals.", "The remaining notes are on the crystal's structure and ground state.", "The magnetic order is undecided, since the lowest states are too close to rank with confidence."]}, "run_times": {"this_property": ["r²SCAN single point (10 atoms, 72 k-points, spin-polarised, light settings): 19 s on 4 vCPUs (Intel Xeon).", "r²SCAN single point with exchange couplings (10 atoms, 540 k-points, spin-polarised): 21 min on 16 vCPUs (Intel Xeon).", "UppASD, classical Heisenberg Monte Carlo temperature scan with the model's ground state (4 spins and 2,336 couplings per cell, supercells of some thousands of spins): 39 min on 4 vCPUs (AMD EPYC).", "Together these used 8.3 vCPU-hours."]}}